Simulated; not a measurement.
{"formula": "Ba5Au2O8", "space_group": "I4/mmm", "property": "refractive index and optical absorption", "method": {"name": "r²SCAN by independent particles, moved to HSE06's gap, without excitons, local fields, phonons or spin–orbit coupling", "program": "dft", "known_error": "In our tests on 54 crystals with direct gaps over 1.2 eV, it missed the refractive index measured below the gap by 3% on average, while Abbe numbers were about a quarter too high, and absorption near the edge was often only half the measured."}, "notes": ["If p, d or f levels of Au form a band edge, spin–orbit coupling mixes them, which can brighten a weak or forbidden transition, though not one that parity forbids, and can shrink the spread between polarisations.", "If this gap lies between the filled and the empty d levels of Au, excitations within that shell can absorb light far below it.", "The onsets share the error of HSE06's gap. In our one test on a compound with trivalent Cu, Ag or Au, the mixed-valent AgO, HSE06's gap was a few tenths of an eV narrower than the measured one, though it often overstates other metals' gaps between d levels.", "Coordinates of k are in the reciprocal axes of the conventional cell.", "The remaining notes are on the crystal's structure and ground state.", "In our tests on compounds of Rh, Ir, Pd, Pt or Au with oxygen or a halogen, the gap in r²SCAN was typically 30 to 50% narrower than HSE06's, which may itself be too wide."], "values": {"refractive_index_at_long_wavelengths": 2.11, "electronic_permittivity": 4.46, "refractive_index_at_589_nm": 2.18, "refractive_index_at_589_nm_by_polarisation": {"across c": 2.26, "along c": 2.01}, "birefringence_at_long_wavelengths": 0.21, "birefringence_at_589_nm": 0.249, "abbe_number": 23, "onset_of_direct_absorption_at_1_per_μm_eV": 3.73, "onset_above_band_gap_eV": 0.87, "onset_of_direct_absorption_at_10_per_μm_eV": 4.56, "direct_absorption_at_589_nm_per_μm": 0, "efficiency_of_an_ideal_solar_cell_0.5_μm_thick_by_direct_absorption_percent": 1.0}, "structure": {"cell": {"a": 8.662, "c": 7.01}, "sites": [["Ba", "2a", 0, 0, 0], ["Ba", "8h", 0.2775, 0.2775, 0], ["Au", "4d", 0, 0.5, 0.25], ["O", "16n", 0, 0.2647, 0.2352]], "relaxed_in": "r²SCAN", "starting_structure": "a calculated one, made by putting other elements into a structure from the Materials Project or the Crystallography Open Database and relaxing it with the learned potential PET-OMat"}, "ground_state": {"method": "r²SCAN", "program": "dft", "energy_above_hull_meV_per_atom": 0, "magnetic_order": "none"}, "notes_on_the_results": {"notes": ["Every transition is moved up by 1.18 eV, which makes the least direct gap 2.85 eV, as in HSE06. That is also its band gap.", "The transition across r²SCAN's least direct gap, at the zone-boundary point k = (1, 0, 0), is forbidden or nearly so: its Kane energy 2|p|²/m is under 0.01 eV. The first transition at that point whose mean Kane energy is 1 eV or more lies 1.86 eV higher.", "Direct absorption that is under 1 per μm, but can still matter in a thick piece, begins at the least direct gap of 2.85 eV.", "Some polarisation reaches 1 per μm at 3.62 eV, and at 4.03 eV all of them do, a spread of 0.41 eV. By axis, it is first reached at 3.62 eV across c and 4.03 eV along c.", "Up to 10 eV, the mean ε₂, smoothed, has peaks of 4.4 at 5.0 eV, 7.1 at 6.0 eV and 4.3 at 8.7 eV.", "Sunlight (AM1.5G) offers 2.7 mA/cm² above the band gap of 2.85 eV, of which a film 500 nm thick on a mirror, with no reflection at its front, absorbs 0.4. With only the radiative loss of a perfect absorber with that gap, a film's efficiency would be 1.0%.", "In hindsight, the test on AgO probably shows no error of HSE06's."]}, "run_times": {"this_property": ["HSE06 single point with band energies (15 atoms, 45 k-points, bands at 4 k-points): 22 s on 16 vCPUs (AMD EPYC).", "r²SCAN single point with independent-particle optics, 2 runs (15 atoms, 4×4×4 k-mesh): 12 s (1 k-point for the optics, 49 empty bands) and 17 min (78 empty bands) on 4 vCPUs (AMD EPYC).", "Together these used 73 vCPU-minutes."]}}